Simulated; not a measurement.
{"formula": "Cu5FeO8", "space_group": "F-43m", "property": "magnetocrystalline anisotropy and orbital moments", "method": {"name": "r²SCAN with spin–orbit coupling, by second variation with a local stand-in for r²SCAN's exchange–correlation kernel in the spins' response", "program": "dft", "known_error": "On insulators with first-row d³ or high-spin d⁵ ions in our tests, it missed the measured anisotropy by up to 0.35 meV per magnetic atom."}, "notes": ["The finest k-mesh has 343 points, with 87 empty bands and a smearing of 0.1 eV.", "The remaining notes are on the crystal's structure and ground state.", "In our tests on ten oxides and oxychlorides of divalent Cu, the gap in r²SCAN with a U missed measured ones by 0.4 eV on average, and was from 1.0 too narrow to 0.4 too wide.", "r²SCAN+U can choose the wrong magnetic order, or give one to a crystal that really has none.", "Where Cu is beyond divalent, the gap and the moments can be false: r²SCAN with a U gave both to LaCuO₃, whose films are paramagnetic metals (Wang et al., arXiv:2504.07369, 2025)."], "caution": "Some of these results are doubtful; see the notes after them.", "structure": {"cell": {"a": 8.265}, "sites": [["Cu", "4a", 0, 0, 0], ["Cu", "16e", 0.626, 0.626, 0.626], ["Fe", "4c", 0.25, 0.25, 0.25], ["O", "16e", 0.3818, 0.3818, 0.3818], ["O", "16e", 0.864, 0.864, 0.864]], "relaxed_in": "r²SCAN+U (U = 3 eV on Cu and 2.5 eV on Fe)", "starting_structure": "a calculated one from the Alexandria database"}, "values": {"anisotropy_constant_MJ_per_m3": null}, "ground_state": {"method": "r²SCAN+U", "program": "dft", "energy_above_hull_meV_per_atom": 84, "magnetic_order": "ferrimagnetic"}, "notes_on_the_results": {"notes": ["None of the figures below is given as a value, since r²SCAN loses the gap that the crystal has in its ground state.", "Spin–orbit coupling is added to the collinear state by second variation. In r²SCAN the spin moments within atomic spheres are Cu1 0.63, Cu2 0.91, Fe −3.53, O1 0.13, O2 0.54 μB. This calculation leaves out the U, so its moments and gap differ from the ground state's. The net spin moment gives μ₀M = 0.25 T.", "Orbital moments within atomic spheres, in second variation, with the spins along a, and positive where parallel to the atom's spin: Cu1 0.058; Cu2 0.057; Fe 0.010; O1 −0.003; O2 −0.003 μB.", "In the calculated order, spins are parallel out to 2.95 Å, and opposed in all of the Cu2–Fe pairs at 3.43 Å and in all of the Cu1–Fe pairs at 3.58 Å. An element's sites are numbered as they come in the structure. The real crystal's pattern can be another."]}, "run_times": {"this_property": ["r²SCAN single point with force-theorem magnetic anisotropy, 2 runs (14 atoms, spin-polarised): 45 s (5×5×5 k-mesh) and 85 s (7×7×7 k-mesh) on 4 vCPUs (AMD EPYC)."]}}